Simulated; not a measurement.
{"reaction": "WCl(NH2)5 → WCl(NH2)4 + NH2", "what": "Loss of NH2 from pentaamidochlorotungsten as a radical, in the gas", "ligands": {"NH2": "amido"}, "about": "Each species is calculated as one uncharged molecule in vacuum, in its lowest form found, whatever its form in a real solid, liquid or vapour. Molecules are chosen to fill series, and some have never been made.", "series": ["Loss of X from WClX5 as a radical, in the gas", "Loss of NH2 from W(NH2)ₙCl₆₋ₙ as a radical, in the gas"], "method": {"program": "The DFT code, in Gaussian basis sets, with all electrons and scalar relativity (X2C).", "structures": "Shapes, conformers and spins were searched with the learned potential OrbMol-v2. The lowest few of each spin were then relaxed in PBE0-D3(BJ), which also gave the harmonic vibrations. That used x2c-TZVPPall on C and H, and the energies' basis on other atoms.", "energies": "Single points on those structures, each with a search for lower electronic states, in x2c-TZVPPall (quadruple zeta from K on) with added diffuse functions, and with no counterpoise correction. Open shells are unrestricted, and so is a singlet where that lowers it. Each species has the spin that is lowest in ωB97M-V, which is the main method. ωB97M(2) is a double hybrid. Its second-order term can fail badly for a partly filled d shell, above all in the first row.", "CCSD(T)": "On restricted Hartree–Fock orbitals, in x2c-TZVPPall, plus MP2's change on going to x2c-QZVPPall with added diffuse functions. Hf to Hg instead have cc-pwCVTZ-PP and cc-pwCVQZ-PP, with core potentials. The valence is correlated, with any shells just under it, and the rest is frozen. It isn't extrapolated to a complete basis.", "thermal_terms": "An ideal gas at 1 bar, of rigid rotors with PBE0-D3(BJ)'s unscaled harmonic vibrations. The entropy of modes under about 100 cm⁻¹ is damped by Grimme's formula. Only one conformer counts, so entropies and free energies of floppy molecules are rough. All the methods share these terms, and the spin–orbit shift.", "charges_and_bond_orders": "Intrinsic charges and spin populations come from the DFT code's own form of intrinsic atomic orbitals, and bond orders are Wiberg–Mayer indices in similar orbitals.", "spin_orbit_coupling": "Its shift is that of self-consistent two-component PBE0, in a triple-zeta basis with spin–orbit core potentials on heavy atoms. A light degenerate radical has its first-order lowering instead, and a free F, Cl or Br atom has its hydride's shift plus that lowering (an atom's from the DFT code's built-in PBE atom)."}, "check_against_measurements": "This reaction counts as unchecked, as the check had too few cases like it. On 30 measured transition metals' bond enthalpies (nearly all to F, Cl or methyl, and none of them to Zr or Hf), ωB97M-V is off by a mean of 18 kJ/mol (4.8%), and passes the marks that were set beforehand.", "check_of_the_search": "Of 139 random reactions that were searched again, with 2.5 times the effort and other random starts, 0 of 263 species and 2 of 32 saddles came out over 4 kJ/mol lower. The largest fall in a barrier was 41 kJ/mol (13%). The reaction enthalpies moved by a mean of 0.1 kJ/mol (0.04%). That leaves out 1 whose repeat hadn't ended.", "products_less_reactants": {"enthalpy_at_298_K_kJ_per_mol": {"ωB97M-V": 182.4, "PBE0-D3(BJ)": 193.5, "r²SCAN-D4": 206.3, "ωB97M(2)": 207.9, "CCSD(T)": 202.3}, "agreement": "The 5 values agree on its sign. They span 26 kJ/mol, or 14% of ωB97M-V's.", "its_parts_kJ_per_mol": {"ωB97M-V electronic energy": 202.5, "spin–orbit shift": -1.4, "PBE0-D3(BJ) zero-point energy": -26.7, "heating to 298 K": 8.1}, "PBE0-D3(BJ)_entropy_at_298_K_J_per_mol_K": 185, "ωB97M-V_Gibbs_energy_at_1_bar_kJ_per_mol": {"298 K": 127, "500 K": 90, "700 K": 53}, "D3(BJ)_dispersion's_part_of_PBE0's_value_kJ_per_mol": 11.1}, "the_broken_bond_in_PBE0-D3(BJ)": {"ligand": "NH2", "distances_Å": {"W–N": 1.986}, "bond_order": 0.96, "relaxed_force_constant_N_per_m": 300, "ligand's_intrinsic_charge_e": -0.26, "ligand's_Bader_charge_e": -0.45, "electronic_energy_to_part_the_unrelaxed_fragments_kJ_per_mol": 364, "their_relaxation_afterwards_kJ_per_mol": {"the rest": -147, "the ligand": -4}}, "ceilings_on_the_rate": {"method": "A rough ceiling, as no path was searched: the equilibrium constant, times the rate at which the two products would rejoin if every collision of hard spheres 5 Å across did so, and at most kT/h. A barrier to rejoining, a change of spin or the need to line up makes the real rate lower, perhaps by powers of ten. It's the forward rate alone, in the high-pressure limit, so a small molecule at a reactor's pressure can be far slower, and a surface far faster. The rates aren't checked against measurements, and an error of 10 kJ/mol changes one 8-fold at 300 °C. The methods share their entropies, whose error can be tenfold too, and isn't in the spread.", "200 °C": {"log10_of_the_rate_per_s": {"ωB97M-V": -0.5, "PBE0-D3(BJ)": -1.7, "r²SCAN-D4": -3.1, "ωB97M(2)": -3.3, "CCSD(T)": -2.7}, "spread_across_methods_in_powers_of_ten": 2.8, "in_ωB97M-V": {"set_by": "the products' parting", "ΔH_kJ_per_mol": 183, "log10_of_the_prefactor_of_exp(−ΔH/RT)_per_s": 19.7}}, "300 °C": {"log10_of_the_rate_per_s": {"ωB97M-V": 3.0, "PBE0-D3(BJ)": 2.0, "r²SCAN-D4": 0.8, "ωB97M(2)": 0.7, "CCSD(T)": 1.2}, "spread_across_methods_in_powers_of_ten": 2.3, "in_ωB97M-V": {"set_by": "the products' parting", "ΔH_kJ_per_mol": 182, "log10_of_the_prefactor_of_exp(−ΔH/RT)_per_s": 19.6}}, "400 °C": {"log10_of_the_rate_per_s": {"ωB97M-V": 5.4, "PBE0-D3(BJ)": 4.6, "r²SCAN-D4": 3.6, "ωB97M(2)": 3.4, "CCSD(T)": 3.9}, "spread_across_methods_in_powers_of_ten": 2.0, "in_ωB97M-V": {"set_by": "the products' parting", "ΔH_kJ_per_mol": 181, "log10_of_the_prefactor_of_exp(−ΔH/RT)_per_s": 19.5}}}, "species": [{"species": "WCl(NH2)5", "name": "pentaamidochlorotungsten", "formula": "H10ClN5W", "spin": "singlet", "starts_relaxed": {"by the learned potential": 40, "by DFT, until clearly higher": 1}, "in_PBE0-D3(BJ)": {"bonds_to_the_centre": [{"ligand": "Cl", "count": 1, "distances_Å": {"W–Cl": 2.412}, "bond_order": 0.63, "relaxed_force_constant_N_per_m": 133, "ligand's_intrinsic_charge_e": -0.48}, {"ligand": "NH2", "count": 4, "distances_Å": {"W–N": 1.966}, "bond_order": 1.05, "relaxed_force_constant_N_per_m": 336, "ligand's_intrinsic_charge_e": -0.21}, {"ligand": "NH2", "count": 1, "distances_Å": {"W–N": 1.986}, "bond_order": 0.96, "relaxed_force_constant_N_per_m": 300, "ligand's_intrinsic_charge_e": -0.26}], "angles_degrees": {"Cl–W–N": [79, 85, 87, 113, 157], "N–W–N": [78, 80, 87, 88, 91, 110, 112, 154, 156]}, "centre's_charge_e": {"intrinsic": 1.71, "Bader": 2.83}, "dipole_moment_D": 4.09, "highest_filled_level_eV": -6.66, "orbital_gap_eV": 4.6, "zero_point_energy_kJ_per_mol": 351.3, "entropy_at_298_K_J_per_mol_K": 428, "strongest_harmonic_infrared_bands_[cm⁻¹,km/mol]": [[552, 149], [574, 117], [667, 158], [1531, 163], [3581, 139]], "atoms_Å": "W 0.000 0.000 0.000; Cl -1.130 2.130 -0.062; N 1.732 0.065 0.928; H 2.585 0.329 0.461; H 1.914 -0.391 1.810; N 0.885 0.866 -1.526; H 1.536 0.378 -2.123; H 0.858 1.856 -1.709; N -0.559 -0.112 1.902; H -1.538 -0.207 2.122; H -0.090 0.406 2.629; N 0.532 -1.774 -0.638; H -0.021 -2.329 -1.270; H 1.411 -2.207 -0.409; N -1.760 -0.742 -0.495; H -2.543 -0.127 -0.655; H -2.049 -1.704 -0.414"}}, {"species": "WCl(NH2)4", "name": "tetraamidochlorotungsten", "formula": "H8ClN4W", "spin": "doublet", "⟨S²⟩_in_ωB97M-V": 0.756, "starts_relaxed": {"by the learned potential": 32, "by DFT, until clearly higher": 2}, "in_PBE0-D3(BJ)": {"bonds_to_the_centre": [{"ligand": "Cl", "count": 1, "distances_Å": {"W–Cl": 2.394}, "bond_order": 0.64, "relaxed_force_constant_N_per_m": 152, "ligand's_intrinsic_charge_e": -0.51}, {"ligand": "NH2", "count": 4, "distances_Å": {"W–N": 1.94}, "bond_order": 0.99, "relaxed_force_constant_N_per_m": 391, "ligand's_intrinsic_charge_e": -0.31}], "angles_degrees": {"Cl–W–N": [87, 88, 177], "N–W–N": [89, 95, 119, 120]}, "centre's_charge_e": {"intrinsic": 1.6, "Bader": 2.56}, "centre's_intrinsic_spin_population": 0.98, "dipole_moment_D": 4.67, "highest_filled_level_eV": -5.69, "orbital_gap_eV": 3.58, "zero_point_energy_kJ_per_mol": 274.2, "entropy_at_298_K_J_per_mol_K": 419, "strongest_harmonic_infrared_bands_[cm⁻¹,km/mol]": [[477, 253], [488, 112], [683, 106], [720, 120], [1534, 106]], "atoms_Å": "W 0.000 0.000 0.000; Cl 2.247 0.425 0.710; N 0.250 -1.849 0.530; H 1.119 -2.179 0.923; H -0.430 -2.593 0.462; N -1.800 -0.442 -0.544; H -2.217 -1.363 -0.476; H -2.472 0.204 -0.939; N 0.553 0.596 -1.764; H 1.466 0.990 -1.931; H 0.068 0.376 -2.618; N -0.554 1.327 1.306; H -1.484 1.400 1.685; H 0.114 1.883 1.816"}}, {"species": "NH2", "name": "aminyl radical", "formula": "H2N", "smiles": "[NH2]", "spin": "doublet", "⟨S²⟩_in_ωB97M-V": 0.753}], "run_times": ["search over shapes, conformers and spins, with the learned potential OrbMol-v2, 3 runs (3 to 17 atoms): 13 to 167 s each on 4 vCPUs (AMD EPYC, Intel Xeon).", "PBE0-D3(BJ) relaxations and vibrations, in the DFT code, 2 runs (14 to 17 atoms): 540 to 1,383 s each on 8 vCPUs (AMD EPYC).", "single points in four functionals, with PBE0's charges and bond orders, in the DFT code, 2 runs (14 to 17 atoms): 218 to 227 s each on 8 vCPUs (AMD EPYC).", "PBE0-D3(BJ) relaxations and vibrations, in the DFT code (3 atoms): 11 s on 4 vCPUs (AMD EPYC).", "single points in four functionals, with PBE0's charges and bond orders, in the DFT code (3 atoms): 13 s on 4 vCPUs (AMD EPYC).", "PBE0 single points without and with spin–orbit coupling, in the DFT code (17 atoms): 29 s on 8 vCPUs (AMD EPYC).", "CCSD(T) in a triple-zeta basis, and MP2 in a quadruple-zeta one, in the DFT code (17 atoms): 605 s on 16 vCPUs (AMD EPYC).", "PBE0 single points without and with spin–orbit coupling, in the DFT code, 2 runs (3 to 14 atoms): 6 to 103 s each on 4 vCPUs (AMD EPYC).", "CCSD(T) in a triple-zeta basis, and MP2 in a quadruple-zeta one, in the DFT code, in which at least one calculation stopped for want of memory (14 atoms): 124 s on 16 vCPUs (AMD EPYC).", "CCSD(T) in a triple-zeta basis, and MP2 in a quadruple-zeta one, in the DFT code (14 atoms): 764 s on 32 vCPUs (AMD EPYC).", "CCSD(T) in a triple-zeta basis, and MP2 in a quadruple-zeta one, in the DFT code (3 atoms): 6 s on 4 vCPUs (AMD EPYC).", "PBE0-D3(BJ) single points of the two unrelaxed fragments, in the DFT code (14 atoms): 43 s on 4 vCPUs (AMD EPYC)."]}